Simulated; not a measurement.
{"material": "amorphous Ge₄₃Se₅₇", "family": "infrared chalcogenide glasses", "design": {"base": "Se", "second": "Ge", "second_percent": 43, "third": null, "third_percent": 0, "fourth": null, "fourth_percent": 0}, "nominal_atomic_percent": {"Ge": 43.0, "Se": 57.0}, "method": "One cell of this glass, which learned potentials quenched from the melt and DFT then relaxed. One cell's values scatter about the glass's. The melts were cooled under a load, which was chosen to bring six trial glasses near their measured densities. So fast a quench leaves more disorder than a real glass has, and the composition may really crystallise or unmix. VASP then calculated the cells in r²SCAN+rVV10 at one k-point, without spin. A cell counts as relaxed if no force is over 0.15 eV/Å. A learned potential proposes how the ions follow a strain or a field, and directions in which it slides are pinned. That can leave one cell's modulus a fifth too high. The moduli are Voigt's averages, an upper bound. Neighbours are counted within 0.4 Å of the sum of their covalent radii but not across four-membered rings, and their means are over the atoms. The mean bond length averages each kind of bond's median. The formation energy is from the elements' crystals and molecules, whose runs had their own cutoff and k-meshes, with no correction. The electrons' responses are plain r²SCAN's. The spectrum is of independent electrons on a finer mesh, with the empty bands raised by HSE06's shift. Tauc's line is fitted where α is 100,000 to 400,000 per cm. The index is at 1550 nm, from that spectrum alone. The index leaves out the defects' absorption, below the Tauc gap or under 0.25 eV in r²SCAN. A nearly gapless cell's index can be a fifth from the others'.", "check_against_measurements": {"summary": "Against measurements on chalcogenide films and glasses, this method's mean error, and its root-mean-square error in a change, were: density 3% low and 4% (32 cases, and 1 with no value); Young's modulus 14% low and 20% (32 cases); index 7% high and 11% (18 cases); dielectric constant κ 4% high and 24% (8 cases, and 2 with no value); Tauc gap 22% low and 29% (27 cases). Over amorphous materials of all sorts, they were 1% high and 2% for 50 bond lengths, and 1% high and 13% for 53 coordination numbers. Between like materials the Tauc gap did no better than predicting no change. There were too few cases to judge dielectric constant κ. No formation energy or thermal conductivity was compared.", "properties": {"density": {"bar": "met", "least_change_taken_as_resolved": "10%"}, "Young's modulus": {"bar": "missed, with an error in a change of 20%, against a bar of 13% and 44% for predicting no change", "least_change_taken_as_resolved": "22%"}, "refractive index": {"bar": "missed, with an error in a change of 11%, against a bar of 3.5% and 22% for predicting no change", "least_change_taken_as_resolved": "13%"}, "mean bond length": {"bar": "missed, with an error in a change of 2.7% among films, against a bar of 2% and 22% for predicting no change", "least_change_taken_as_resolved": "4%"}, "mean coordination number": {"bar": "missed, with an error in a change of 13% (15% among films), against a bar of 10% and 69% for predicting no change", "least_change_taken_as_resolved": "17%"}}, "failed": {"Tauc gap, between like materials": "an error in a change of 29%, against a bar of 9% and 24% for predicting no change"}}, "atoms_in_the_cell": {"Ge": 43, "Se": 57}, "density_g_per_cm3": 4.664, "youngs_modulus_gpa": 27.062, "mean_coordination": 2.8, "mean_bond_length_angstrom": 2.452, "formation_energy_ev_per_atom": -0.167, "static_dielectric_constant": 19.597, "refractive_index": 3.126, "tauc_gap_ev": 1.137, "bulk_modulus_gpa": 20.814, "shear_modulus_gpa": 10.544, "electronic_dielectric_constant": 9.135, "hse06_gap_between_levels_at_gamma_ev": 1.057, "failures": [], "structure_from_the_learned_potential": {"cubic_cell_side_angstrom": 13.864, "positions_angstrom": {"Ge": [[0.959, 12.647, 2.463], [2.146, 3.962, 6.564], [6.646, 4.825, 12.433], [7.18, 10.679, 10.441], [6.346, 12.444, 4.403], [9.065, 4.395, 9.779], [10.376, 5.388, 6.769], [7.207, 7.454, 11.756], [12.072, 9.545, 6.636], [10.592, 13.586, 0.298], [1.878, 9.39, 7.698], [10.281, 3.783, 2.029], [3.191, 6.176, 11.855], [12.661, 0.853, 8.104], [8.384, 1.013, 2.701], [12.152, 3.816, 5.832], [13.6, 13.441, 11.508], [0.343, 8.053, 12.839], [6.273, 13.353, 0.397], [9.612, 7.463, 0.304], [0.594, 11.361, 12.938], [10.883, 2.568, 10.75], [0.204, 3.38, 2.671], [0.898, 7.379, 5.778], [3.446, 0.934, 7.36], [3.872, 3.983, 0.48], [2.074, 2.863, 4.261], [6.619, 1.45, 8.06], [1.202, 11.142, 5.807], [2.768, 1.095, 0.339], [1.746, 13.6, 5.975], [3.568, 9.712, 11.273], [11.436, 9.462, 0.232], [13.559, 2.758, 13.526], [6.984, 6.239, 1.87], [9.083, 11.247, 2.273], [5.796, 12.022, 7.482], [13.019, 9.77, 3.161], [3.771, 5.914, 4.198], [5.726, 3.426, 9.631], [8.792, 8.007, 8.297], [7.1, 4.848, 6.615], [10.495, 11.953, 9.297]], "Se": [[6.054, 9.899, 8.462], [4.88, 1.027, 12.989], [13.13, 7.664, 1.043], [8.955, 9.206, 10.936], [1.93, 10.58, 3.572], [4.11, 7.634, 10.246], [12.728, 2.935, 9.21], [12.687, 11.497, 5.373], [12.286, 4.78, 3.47], [4.08, 3.744, 3.244], [2.372, 9.286, 13.382], [13.669, 1.159, 5.917], [2.368, 2.695, 8.549], [13.426, 9.191, 8.495], [10.761, 6.499, 8.849], [6.746, 5.646, 9.072], [11.74, 3.901, 12.626], [11.228, 0.166, 11.575], [8.397, 1.211, 0.337], [3.833, 6.478, 0.247], [7.398, 2.775, 11.296], [4.426, 11.636, 5.581], [9.185, 11.523, 13.781], [12.777, 9.566, 11.751], [8.953, 2.897, 3.947], [3.801, 5.695, 6.572], [7.692, 12.912, 6.339], [2.605, 12.53, 0.64], [0.149, 5.229, 6.92], [1.158, 1.582, 12.051], [0.222, 13.154, 9.147], [8.142, 12.745, 9.946], [10.49, 0.052, 7.756], [5.683, 7.211, 3.649], [1.665, 6.661, 3.509], [8.625, 6.72, 5.84], [4.803, 13.635, 9.03], [12.371, 7.747, 5.076], [6.879, 10.648, 2.989], [10.358, 9.407, 2.911], [9.031, 3.342, 7.438], [6.033, 0.54, 3.001], [5.189, 1.943, 6.121], [9.848, 10.092, 7.21], [3.942, 3.953, 11.446], [13.091, 1.445, 1.634], [12.853, 11.548, 1.058], [0.816, 6.137, 11.526], [0.948, 4.508, 0.716], [9.87, 13.174, 3.455], [2.353, 11.076, 9.886], [5.573, 10.698, 12.23], [9.339, 6.145, 2.464], [6.586, 4.061, 0.971], [2.698, 0.576, 3.906], [9.141, 5.853, 12.335], [7.208, 8.187, 0.46]]}}, "structure_relaxed_by_dft": {"cubic_cell_side_angstrom": 13.95, "positions_angstrom": {"Ge": [[0.948, 12.762, 2.57], [2.081, 3.953, 6.536], [6.747, 4.967, 12.52], [7.269, 10.745, 10.462], [6.435, 12.448, 4.431], [9.112, 4.374, 10.003], [10.439, 5.391, 6.96], [7.364, 7.649, 11.968], [12.16, 9.559, 6.606], [10.631, 13.737, 0.273], [1.977, 9.44, 7.685], [10.23, 3.799, 2.143], [3.258, 6.243, 11.882], [12.754, 0.849, 8.168], [8.414, 0.993, 2.764], [12.12, 3.775, 5.934], [13.647, 13.503, 11.616], [0.438, 8.205, 12.779], [6.316, 13.51, 0.449], [9.812, 7.548, 0.578], [0.715, 11.517, 13.039], [10.891, 2.552, 10.804], [0.115, 3.391, 2.712], [0.795, 7.386, 5.75], [3.481, 0.886, 7.413], [3.916, 4.036, 0.41], [2.035, 2.883, 4.246], [6.613, 1.505, 8.152], [1.248, 11.171, 5.814], [2.753, 1.139, 0.453], [1.761, 13.639, 6.07], [3.633, 9.774, 11.181], [11.593, 9.644, 13.872], [13.612, 2.784, 13.613], [6.971, 6.296, 1.903], [9.153, 11.327, 2.209], [5.897, 12.088, 7.535], [13.104, 9.789, 3.043], [3.72, 5.902, 4.162], [5.725, 3.454, 9.745], [8.942, 8.012, 8.447], [7.143, 4.819, 6.768], [10.6, 12.012, 9.323]], "Se": [[6.203, 9.927, 8.453], [4.918, 1.16, 13.208], [13.231, 7.809, 0.856], [9.059, 9.355, 11.146], [2.017, 10.671, 3.584], [4.195, 7.67, 10.234], [12.807, 2.905, 9.327], [12.81, 11.504, 5.338], [12.254, 4.754, 3.563], [4.047, 3.741, 3.193], [2.506, 9.364, 13.321], [13.773, 1.137, 5.98], [2.325, 2.664, 8.513], [13.591, 9.151, 8.405], [10.95, 6.558, 8.971], [6.662, 5.65, 9.17], [11.774, 3.875, 12.69], [11.216, 0.136, 11.646], [8.425, 1.292, 0.403], [3.875, 6.551, 0.2], [7.43, 2.825, 11.395], [4.511, 11.668, 5.628], [9.217, 11.698, 13.818], [13.009, 9.777, 11.667], [8.944, 2.838, 4.078], [3.763, 5.676, 6.539], [7.789, 12.936, 6.347], [2.643, 12.663, 0.747], [0.078, 5.215, 6.945], [1.159, 1.587, 12.195], [0.166, 13.193, 9.231], [8.216, 12.807, 9.881], [10.596, 0.028, 7.782], [5.602, 7.259, 3.629], [1.574, 6.572, 3.486], [8.662, 6.761, 6.069], [4.854, 13.698, 9.105], [12.352, 7.763, 5.027], [6.954, 10.689, 2.957], [10.456, 9.503, 2.871], [9.091, 3.334, 7.642], [6.074, 0.491, 3.069], [5.212, 1.889, 6.159], [9.955, 10.103, 7.284], [3.865, 3.974, 11.441], [13.09, 1.471, 1.645], [12.92, 11.652, 0.953], [0.879, 6.228, 11.548], [0.873, 4.536, 0.771], [9.928, 13.228, 3.452], [2.46, 11.127, 9.713], [5.59, 10.818, 12.176], [9.249, 6.115, 2.681], [6.575, 4.129, 0.979], [2.676, 0.575, 3.978], [9.155, 5.934, 12.552], [7.345, 8.311, 0.608]]}}, "run_times": ["melt and quench on a learned NEP in LAMMPS, and an anneal on PET-MAD-S 1.6, 6 runs (100 atoms): 814 to 898 s each on 4 vCPUs (Intel Xeon).", "r²SCAN+rVV10 relaxation in VASP, 6 runs (100 atoms): 328 to 1,260 s each on 16 vCPUs (AMD EPYC, Intel Xeon).", "r²SCAN response to a field in VASP, 4 runs (100 atoms): 1,115 to 2,307 s each on 16 vCPUs (AMD EPYC, Intel Xeon).", "r²SCAN+rVV10 force constants in VASP, 4 runs (100 atoms): 398 to 4,824 s each on 16 vCPUs (AMD EPYC, Intel Xeon).", "r²SCAN+rVV10 elastic constants in VASP, 6 runs (100 atoms): 654 to 1,059 s each on 16 vCPUs (AMD EPYC, Intel Xeon).", "HSE06 levels in VASP, 4 runs (100 atoms): 117 to 226 s each on 16 vCPUs (AMD EPYC, Intel Xeon).", "r²SCAN optical spectrum in VASP, 4 runs (100 atoms): 336 to 565 s each on 16 vCPUs (AMD EPYC, Intel Xeon)."]}